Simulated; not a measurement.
{"formula": "C16H12BrNO", "space_group": "P-1", "property": "Bader charges", "method": {"name": "r²SCAN+rVV10, with Bader's analysis of the density", "program": "our DFT code", "known_error": "In our tests on over 100 crystals, our DFT code's and VASP's mean charges of an element differed by 0.01 e in the median, and by about 0.3 e at most, in perchlorates, where our DFT code's match a calculation with all the electrons."}, "notes": ["Sites are numbered by element in the order of the structure's list, and are given only where an element's atoms differ by 0.05 e or more.", "A Bader charge is not an oxidation state: in a salt it's usually smaller, and in an alloy it also counts how the atoms share the space.", "Our own script averages the atoms' charges, and gives any maximum of the density on a bond between two like atoms of a non-metal or metalloid to those atoms.", "The remaining notes are on the crystal's structure and ground state.", "In a crystal of molecules, the gap in r²SCAN+rVV10 was typically 35 to 45% narrower than by G₀W₀ in our tests."], "values": {"mean_charges_e": {"C": 0.1, "H": 0.1, "O": -1.25, "N": -1.37, "Br": -0.1}, "charges_of_unlike_sites_e": {"C1": -0.12, "C2": -0.01, "C3": -0.02, "C4": 0.43, "C5": 0.01, "C6": -0.04, "C7": 0.01, "C8": 1.43, "C9": -0.03, "C10": 0.01, "C11": 0.02, "C12": -0.01, "C13": -0.03, "C14": -0.04, "C15": -0.04, "C16": -0.04, "H1": 0.07, "H2": 0.06, "H3": 0.05, "H4": 0.05, "H5": 0.07, "H6": 0.06, "H7": 0.06, "H8": 0.52, "H9": 0.06, "H10": 0.06, "H11": 0.06, "H12": 0.06}, "mean_basin_volumes_Å3": {"C": 10.1, "H": 6.3, "O": 17.3, "N": 12.6, "Br": 37.8}}, "structure": {"cell": {"a": 4.43, "b": 9.414, "c": 14.883, "alpha": 88.54, "beta": 84.26, "gamma": 87.63}, "sites": [["C", "2i", 0.0031, 0.2543, 0.0489], ["C", "2i", 0.066, 0.7539, 0.7891], ["C", "2i", 0.0857, 0.7803, 0.4008], ["C", "2i", 0.0923, 0.9582, 0.6744], ["C", "2i", 0.1305, 0.8061, 0.8718], ["C", "2i", 0.1315, 0.3573, 0.2115], ["C", "2i", 0.1334, 0.9627, 0.28], ["C", "2i", 0.1575, 0.1338, 0.5521], ["C", "2i", 0.1739, 0.649, 0.4381], ["C", "2i", 0.198, 0.3661, 0.0488], ["C", "2i", 0.212, 0.8137, 0.7018], ["C", "2i", 0.2273, 0.8286, 0.3168], ["C", "2i", 0.2612, 0.4174, 0.1313], ["C", "2i", 0.3994, 0.5647, 0.3932], ["C", "2i", 0.4568, 0.3875, 0.6898], ["C", "2i", 0.4594, 0.7417, 0.2726], ["H", "2i", 0.0591, 0.6161, 0.5025], ["H", "2i", 0.182, 0.3983, 0.2756], ["H", "2i", 0.184, 0.7417, 0.6468], ["H", "2i", 0.2432, 0.0021, 0.2165], ["H", "2i", 0.2856, 0.8917, 0.8742], ["H", "2i", 0.2961, 0.412, 0.9858], ["H", "2i", 0.2763, 0.4525, 0.7247], ["H", "2i", 0.407, 0.9449, 0.5629], ["H", "2i", 0.4115, 0.505, 0.1335], ["H", "2i", 0.4578, 0.8196, 0.7044], ["H", "2i", 0.4262, 0.2219, 0.7912], ["H", "2i", 0.4645, 0.4621, 0.4218], ["O", "2i", 0.2961, 0.1687, 0.4784], ["N", "2i", 0.2304, 0.0078, 0.594], ["Br", "2i", 0.0894, 0.8148, 0.0637]], "relaxed_in": "r²SCAN+rVV10", "starting_structure": "a measured one from the Crystallography Open Database"}, "ground_state": {"method": "r²SCAN+rVV10", "program": "our DFT code", "energy_above_hull_meV_per_atom": 201, "magnetic_order": "none"}, "run_times": {"this_property": ["Our DFT code, r²SCAN+rVV10 single point with Bader charges (62 atoms, 64 k-points): 48 s on 16 vCPUs (Intel Xeon)."]}}